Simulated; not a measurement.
{"formula": "KLiZn2Cl6", "space_group": "C2/c", "property": "relaxed structure and formation energy", "method": {"name": "r²SCAN+rVV10", "program": "dft"}, "notes": ["A learned potential took the relaxation's first steps, and DFT finished it. No distortion of lower symmetry was looked for, except any that an order of spins or orbitals brings, so the crystal may be unstable against one.", "The hull is built from a list of measured and predicted phases of these elements, in the same method. Most of those were relaxed by a learned potential and then loosely by DFT, which in a few left the potential's cell as it was.", "A label such as Cl1 counts that element's sites, in the structure's order.", "The formation energy is relative to bcc K, bcc Li, hcp Zn and Cl₂ molecules.", "Our list of phases has no other structure of this formula, so none was compared.", "The gap of a halide in r²SCAN+rVV10 is typically 25 to 35% too narrow, by our tests."], "caution": "Some of these results are doubtful; see the notes after them.", "structure": {"cell": {"a": 13.153, "b": 11.701, "c": 7.25, "beta": 112.19}, "sites": [["K", "4e", 0, 0.1555, 0.25], ["Li", "4e", 0, 0.8099, 0.25], ["Zn", "8f", 0.1947, 0.4311, 0.1926], ["Cl", "8f", 0.1287, 0.2659, 0.0386], ["Cl", "8f", 0.1209, 0.0611, 0.6697], ["Cl", "8f", 0.1341, 0.4262, 0.4582]], "relaxed_in": "r²SCAN+rVV10", "before_relaxation": {"source": "a calculated one from the Alexandria database", "space_group": "C2/c", "cell": {"a": 13.158, "b": 13.165, "c": 7.252, "beta": 110.22}, "sites": [["K", "4e", 0, 0.1185, 0.25], ["Li", "4e", 0, 0.7823, 0.25], ["Zn", "8f", 0.194, 0.4232, 0.1897], ["Cl", "8f", 0.1141, 0.274, 0.0623], ["Cl", "8f", 0.1208, 0.0857, 0.6936], ["Cl", "8f", 0.1408, 0.445, 0.4667]]}}, "values": {"formation_energy_eV_per_atom": -1.712, "energy_above_hull_meV_per_atom": 45, "cohesive_energy_eV_per_atom": 3.09, "band_gap_eV": 4.8, "gap_is_direct": false, "least_direct_gap_eV": 4.83, "density_g_per_cm3": 2.5, "volume_Å3_per_atom": 25.83, "magnetic_order": "none", "dimensions_of_bonding": 3, "is_polar": false, "nearest_neighbours_Å": {"Zn–Cl": 2.24, "Li–Cl": 2.31, "K–Cl": 2.97}, "neighbours": {"K": "8 Cl (6 at 2.97 to 3.16 and 2 at 3.66 Å) and 2 Li at 3.65 Å", "Li": "4 Cl (2 at 2.31 and 2 at 2.42 Å) [LiCl₄, with angles of 98, 103, 110 and 135°]", "Zn": "4 Cl at 2.24 to 2.35 Å [ZnCl₄ tetrahedron, angles 102 to 120°]", "Cl1": "1 Zn at 2.24 Å, 1 Li at 2.31 Å and 1 K at 2.97 Å", "Cl2": "1 Zn at 2.25 Å, 1 Li at 2.42 Å and 2 K at 3.06 and 3.16 Å", "Cl3": "2 Zn at 2.30 and 2.35 Å (117° apart) and 1 K at 3.66 Å"}, "shortest_distances_of_other_pairs_Å": {"Zn–Zn": 3.97}, "lowest_mixture_of_other_formulas": [{"formula": "K2ZnCl4", "space_group": "Pna2_1", "share_of_atoms": 0.35, "formation_energy_eV_per_atom": -1.967}, {"formula": "Li2ZnCl4", "space_group": "Fd-3m", "share_of_atoms": 0.35, "formation_energy_eV_per_atom": -1.831, "structure_is_from": "the Materials Project"}, {"formula": "ZnCl2", "space_group": "P4_2/nmc", "share_of_atoms": 0.3, "formation_energy_eV_per_atom": -1.424, "structure_is_from": "the Materials Project"}], "energy_above_that_mixture_meV_per_atom": 45}, "notes_on_the_results": {"notes": ["The crystal's relaxation moved far from the starting structure.", "Through its 4 Cl, Li shares corners with 4 Zn. Through its 4 Cl, Zn shares corners with 2 Li and 2 Zn (Zn–Cl–Zn 117°). That count leaves out K.", "No moments survive from a start with parallel spins.", "The band gap is indirect, from the zone-boundary point k = (1, 0, 0) to Γ. The least direct gap lies at Γ. Here k is in the reciprocal axes of the conventional cell."], "on_the_method": {"known_error": "On compounds with a large volume per atom in our tests, it missed measured formation enthalpies by 0.06 eV per atom and volumes by 1.7% on average. Its competing phases and elements may have used any of our builds. Put on one zero, their energies agreed within 0.13 meV per atom in nine of ten, but about one magnetic run in fifty ended in another state."}}, "run_times": {"relaxation_and_ground_state": ["The learned potential PET-MAD, first guess at the structure, which DFT may not use (20 atoms): 12 s on 4 vCPUs (AMD EPYC).", "r²SCAN+rVV10 single point, 2 runs (20 atoms): 5 s (18 k-points, spin-polarised) and 5 s (75 k-points) on 16 vCPUs (AMD EPYC).", "r²SCAN+rVV10 relaxation, 2 runs (20 atoms, 18 k-points): 3 s (2 steps) and 17 s (9 steps) on 16 vCPUs.", "r²SCAN+rVV10 single point with band energies, 2 runs (20 atoms, 18 k-points): 8 s (bands at 10 k-points) and 18 s (bands at 68 k-points) on 16 vCPUs (Intel Xeon).", "Together these used 16 vCPU-minutes."]}}